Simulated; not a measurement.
{"formula": "Sr3ZnPtO6", "space_group": "R-3c", "property": "large polarons", "method": {"name": "r²SCAN, by Fröhlich's model and Feynman's solution of it, from the band masses, the Born charges and the vibrations at Γ", "program": "dft", "known_error": "In our tests on six simple semiconductors and halides, the electrons' coupling lay within 20% of the value that follows from measurements in five (listed by Devreese, arXiv:cond-mat/0004497) and was half of it in CuCl (whose measured phonon we took from memory), and holes, edges of d or f bands and compounds of Pb, Bi or Po weren't tested."}, "notes": ["Spin–orbit coupling is left out. Where the edge is made of the p, d or f levels of Pt, it can change a mass severalfold, and the other values change with the mass.", "Masses are in electron masses, at the polar phonons' energy from each band edge, and α is the Fröhlich coupling. The model leaves out short-range forces, which can trap a carrier whatever its α.", "Here k is in the reciprocal vectors of the cell that is given.", "The remaining notes are on the crystal's structure and ground state.", "In our tests on compounds of Rh, Ir, Pd, Pt or Au with oxygen or a halogen, the gap in r²SCAN was typically 30 to 50% narrower than HSE06's, which may itself be too wide."], "caution": "Some of these results are doubtful; see the notes after them.", "values": {"electron_frohlich_coupling": null, "electron_polaron_binding_meV": null, "electron_polaron_mass_m_e": null, "hole_frohlich_coupling": 3.83, "hole_polaron_binding_meV": 199, "hole_polaron_mass_m_e": 5.1, "mean_longitudinal_polar_phonon_meV": 49}, "structure": {"cell": {"a": 9.6, "c": 11.244}, "sites": [["Sr", "18e", 0.3642, 0, 0.25], ["Zn", "6a", 0, 0, 0.25], ["Pt", "6b", 0, 0, 0], ["O", "36f", 0.0203, 0.1728, 0.3861]], "relaxed_in": "r²SCAN", "starting_structure": "a measured one from the Crystallography Open Database"}, "ground_state": {"method": "r²SCAN", "program": "dft", "energy_above_hull_meV_per_atom": 0, "magnetic_order": "none"}, "notes_on_the_results": {"notes": ["ε∞ is 4.34 and ε₀ is 13.1, and 1/ε∞ − 1/ε₀, as a mean over directions, is 0.154. The longitudinal polar modes that screen most lie between 25 and 80 meV. One mean stands for them only roughly.", "Electrons, at a point near k = (0.33, 0, 0.58): their bands are flat in some direction, so they have no mass, and the model doesn't apply.", "Holes, at the zone-boundary point k = (0.5, 0.5, 0): the conductivity mass is 1.9, and α uses ⟨√m⟩² = 2.1. Summed over the polar modes, α is 3.83, and with a mean phonon of 49 meV the length √(ħ/2mω) is 6.1 Å. The polaron is bound by 199 meV, and its mass is 5.1. By direction and band, the masses run from about 1.1 to 4.4 or more, so one mass stands for them only roughly."]}, "run_times": {"this_property": ["r²SCAN DFPT Γ-point phonons, permittivity and Born charges with their ground state (22 atoms, 32 k-points, 144-point k-mesh for the field's response in a reduced basis): 10 min on 16 vCPUs (Intel Xeon).", "r²SCAN single point with band energies, 2 runs (22 atoms, 32 k-points): 23 s (bands at 105 k-points) and 35 s (bands at 197 k-points) on 16 vCPUs (Intel Xeon).", "r²SCAN single point with band energies (22 atoms, 32 k-points, bands at 1 k-point): 6 s on 4 vCPUs (AMD EPYC).", "Together these used 3.0 vCPU-hours."]}}